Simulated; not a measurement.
{"fragment": "(CH3)2NNH2", "formula": "C2H8N2", "covered_by": "PF3*, 3 in the cell, or 2.9 a nm²", "face": "Ir(111)", "about": "Part of a network of reactions for the thermal atomic layer deposition of Ir on itself. The slab was cut from the crystal at rev-vdW-DF2's lattice (a = 3.859 Å), and is 11.1 Å thick, with its lowest 67% of atoms held. In rev-vdW-DF2's tests of this slab with Cl, CO and an adatom, a finer k-mesh than the energies' moved an energy of adsorption by up to 0.02 eV (1.0%), a wider cell (where the site was the same) by 0.05 eV (2.3%), and more held layers by 0.06 eV (2.9%), where the percentages are of those energies' mean size.", "method": "Plane-wave PAW DFT in our DFT code. rev-vdW-DF2 made the structures and vibrations, from starts that learned potentials proposed, and r²SCAN+rVV10, optB88-vdW and RPBE are single points on those structures. optB88-vdW is close kin to rev-vdW-DF2, so their agreement shows little. RPBE has no dispersion, so it binds large fragments too weakly, to the slab and to each other. A star marks what is adsorbed. Energies are electronic, with no zero-point energy unless they say so. PET-MAD ran with D3 dispersion. The slab is Ir96, with its lowest 64 atoms held, in a cell of 1.03 nm² by 27.5 Å, with a dipole correction. Its k-mesh is 2×2 shifted for structures and 3×3 shifted for energies, which are extrapolated from a Gaussian smearing of 0.2 eV. Each energy had a search for lower electronic states. rev-vdW-DF2's also tested for a magnet, and the other methods have spin only where it found one. In a bond or a structure the slab's atoms are marked (s) and the layer's (l), and z is from the slab's highest atom under the layer alone. Atoms count as bonded within 1.22 times the sum of their covalent radii plus 0.1 Å, and hollows of different stacking aren't told apart. Wavenumbers are with the slab held still, so by the reduced mass the stretch of a bond to one of its atoms is too low, by up to about half where that atom is much the lighter. The layer is held still too, so the stretch of a heavy atom's bond to one of its light atoms can be several times too low. The layer's copies are spectators, and whatever the equation names is added to them. Every structure has that same count, which stay whole on the slab but are arranged anew, and its energy is taken against the layer alone, as its own search arranged it, which needn't be the lowest way. What is added can squeeze the spectators into the rest of a small cell, which can cost more than on a wide face at this coverage. Only a metal atom that is added, bare or in a complex, may bond to spectators, and not if one of its ligands is their like. Any other bond to one counts as another species, and so as another step. Whether such a layer would form, or last at a process's temperature, isn't tested here.", "the_layer_alone_in_rev-vdW-DF2": {"copies_by_their_bonds": {"P to 1 Ir": 3}}, "known_errors": ["Against 9 binding energies of H, O and small molecules on Ru, Rh and Ir, derived from measurements, the mean absolute error was 0.33 eV (29% of the mean size) in rev-vdW-DF2, 0.49 (43%) in r²SCAN+rVV10, 0.33 (29%) in optB88-vdW and 0.29 (25%) in RPBE. In rev-vdW-DF2, all of them were too strong. RPBE's error is mostly that of NH₃ and two alkanes, which it binds too weakly or not at all. In rev-vdW-DF2, 7 differences between them of over 0.2 eV (0.61 on average) were 25% off, and 100% had the right sign. So rev-vdW-DF2 missed our pass mark (0.2 eV and 25%, with differences under 50% off and 85% right in sign). Trends between faces are barely tested. No measured case had a halogen, a precursor or a large ligand, or was on Mo or a compound.", "That check is of clean faces. Among spectators only two values were checked, water's binding among O on Ru and CO's barrier to burning among O on Rh (with 0.44 of a layer, against the measured 0.5), and the mean absolute error was 0.18 eV (20% of the mean size) in rev-vdW-DF2, 0.33 (37%) in r²SCAN+rVV10, 0.18 (21%) in optB88-vdW and 0.27 (30%) in RPBE. These are too few for a pass.", "A lower arrangement may exist. A fragment that is no step's reactant has seldom had such a start.", "Of 161 random states and tops on covered faces, a search twice as long from another seed found one lower by over 0.1 eV for 29 (18%), by 1.12 eV at most, and only a higher one for 25. It found one for 1 of the 2 that had none.", "In 14 random cases with no spin in the narrower cells, VASP's r²SCAN+rVV10 gave the saddles' heights over their two ends within 0.008 eV of this program's on average (1.0% of their mean size), and 0.04 eV at worst."], "search": "The learned potential PET-MAD relaxed 72 starts, and then 32 changes to the lowest. Another learned potential relaxed the lowest again. DFT relaxed 5 of the proposed structures.", "reaction": "(CH3)2NNH2(g) → (CH3)2NNH2*", "its_energy_eV": {"covered": {"rev-vdW-DF2": -1.98, "r²SCAN+rVV10": -2.26, "optB88-vdW": -2.05, "RPBE": -0.39, "range": "1.87 eV, 112% of their mean size (0.28 eV without RPBE)", "signs": "agree"}, "clean": {"rev-vdW-DF2": -1.85, "r²SCAN+rVV10": -2.19, "optB88-vdW": -1.83, "RPBE": -0.47}}, "rise_from_the_clean_face_eV": {"rev-vdW-DF2": -0.13, "r²SCAN+rVV10": -0.07, "optB88-vdW": -0.22, "RPBE": 0.08, "range": "0.30 eV, 240% of their mean size (0.15 eV without RPBE)", "signs": "differ, but only by RPBE's"}, "in_rev-vdW-DF2": {"bonded": "N to 1 Ir (×2)", "bonded_on_the_clean_face": "N to 1 Ir (×2)", "bonds_to_the_slab_Å": {"N5–Ir(s)": [2.23], "N10–Ir(s)": [2.15]}, "own_bonds_Å": {"C1–N5": 1.49, "N5–C6": 1.48, "N5–N10": 1.5}, "bader_charge_e": 0.37, "bader_charges_e": {"C1": 0.27, "N5": -0.63, "C6": 0.27, "N10": -0.66}, "work_function_eV": {"the_layer_alone": 5.55, "with_it": 4.41}, "wavenumbers_cm-1": "92 117 134 223 238 292 315 393 417 440 552 596 727 888 964 1068 1082 1118 1168 1183 1289 1369 1393 1400 1412 1421 1432 1537 2904 2907 2981 2984 3043 3047 3296 3383", "to_the_nearest_spectators_Å": ["H12–F(l) 2.59", "H11–F(l) 2.59", "N10–F(l) 2.75"], "structure_Å": "C1 0.00 0.00 2.77; H2 -1.10 0.02 2.77; H3 0.39 -0.05 3.80; H4 0.36 0.90 2.25; N5 0.43 -1.20 2.01; C6 0.01 -2.41 2.76; H7 -1.09 -2.44 2.76; H8 0.37 -3.31 2.24; H9 0.39 -2.37 3.79; N10 1.92 -1.20 1.91; H11 2.28 -0.36 2.39; H12 2.28 -2.03 2.40; Ir(s) -0.16 -1.20 -0.13; Ir(s) 2.54 -1.20 -0.15; F(l) 2.89 -4.50 2.91; F(l) 2.88 2.11 2.91; F(l) 4.38 -1.14 3.14"}, "run_times": ["a search for a fragment's layers with the learned potential PET-MAD (128 atoms): 2,328 s on 16 vCPUs (AMD EPYC).", "anneals by molecular dynamics, and relaxations with a learned potential, and not DFT (108 atoms): 124 s on one shared H100.", "relaxations with a learned potential, and not DFT, 2 runs (108 to 120 atoms): 2 s each on one shared H100.", "rev-vdW-DF2 relaxation of a slab in our DFT code, 10 runs (108 to 120 atoms): 72 to 901 s each on 16 vCPUs (AMD EPYC, Intel Xeon).", "rev-vdW-DF2 single point on a slab in our DFT code, with a search for lower electronic states, 3 runs (108 to 120 atoms): 36 to 532 s each on 16 vCPUs (AMD EPYC).", "a search for a fragment's poses with the learned potential PET-MAD (108 atoms): 702 s on 16 vCPUs (AMD EPYC).", "a search for a fragment's poses among spectators with the learned potential PET-MAD (120 atoms): 879 s on 16 vCPUs (Intel Xeon).", "r²SCAN+rVV10 single point on a slab in our DFT code, with a search for lower electronic states, 2 runs (108 to 120 atoms): 253 to 549 s each on 16 vCPUs (AMD EPYC, Intel Xeon).", "optB88-vdW single point on a slab in our DFT code, with a search for lower electronic states, 2 runs (108 to 120 atoms): 64 to 182 s each on 16 vCPUs (AMD EPYC, Intel Xeon).", "RPBE single point on a slab in our DFT code, with a search for lower electronic states, 2 runs (108 to 120 atoms): 68 to 71 s each on 16 vCPUs (AMD EPYC).", "rev-vdW-DF2 force constants of an adsorbate by finite differences in our DFT code, 2 runs (120 atoms): 773 to 1,008 s each on 16 vCPUs (AMD EPYC)."]}